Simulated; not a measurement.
{"formula": "Mg3ZnO4", "space_group": "Cm", "property": "point defect", "of": {"defect": "Al on Mg's site", "site": ["Mg", "2a", 0.2488, 0, 0.915]}, "method": {"name": "r²SCAN supercell at one k-point, searched from several starting structures in PBEsol, corrected for its size, and set against HSE06's band edges", "program": "VASP 6.6.1, with our DFT code for the band edges and the permittivity, and pydefect 0.10.1 for the correction", "known_error": "Twenty donors' levels were 0.15 eV from measured ones on average, but the seven deeper than 0.1 eV were 0.4 off and the worst 1.4; formation energies were 0.5 eV off for Schottky and Frenkel pairs, nearly all in halides, and a like calculation of neutral oxygen vacancies was 0.8 eV off."}, "notes": ["A DX centre isn't ruled out, since the search has missed that deep state of charge −1 in other such donors. Only the nearest neighbours are listed, so longer bonds may be left out. HSE06 often makes so wide a gap too narrow, by a few tenths of an eV or, in the widest, by over 2 eV, so levels may lie further from one edge or both than is given, and one just inside the true gap may be missed. The edges' error also passes into the formation energies of charged states, and of those with a shallow or localised carrier.", "The remaining notes are on the crystal's structure and ground state.", "The gap in r²SCAN is typically 20 to 30% too narrow, by our tests."], "caution": "Some of these results are doubtful; see the notes after them.", "values": {"host_band_gap_eV": 4.32, "stable_charges": [1, 0], "transition_levels": [{"charges": "+1/0", "above_valence_band_eV": 4.21, "below_conduction_band_eV": 0.11, "kind": "shallow donor"}], "formation_energy_with_fermi_level_at_valence_band_top_eV": {"+1": -3.07, "0": 1.14}, "formation_energy_with_fermi_level_in_mid_gap_eV": -0.91, "growth_for_these_energies": {"favours_the_defect": "most", "chemical_potentials_from_elements_at_0_K_eV": {"Al": -3.59, "Mg": -2.67}, "in_equilibrium_with": ["the phases into which the crystal would decompose, in its place", "elemental Zn", "solid MgO from the Materials Project", "solid ZnAl₂O₄ from the Materials Project"]}}, "structure": {"cell": {"a": 11.656, "b": 3.274, "c": 5.655, "beta": 119}, "sites": [["Mg", "2a", 0, 0, 0], ["Mg", "2a", 0.2488, 0, 0.915], ["Mg", "2a", 0.498, 0, 0.5028], ["Zn", "2a", 0.7461, 0, 0.4172], ["O", "2a", 0.0554, 0, 0.723], ["O", "2a", 0.3032, 0, 0.3046], ["O", "2a", 0.5503, 0, 0.2197], ["O", "2a", 0.8053, 0, 0.8086]], "relaxed_in": "r²SCAN", "starting_structure": "an ordered model of a disordered alloy, made by putting other elements into a structure from the Materials Project or the Crystallography Open Database and relaxing it with the learned potential PET-OMat"}, "ground_state": {"method": "r²SCAN", "program": "our DFT code", "energy_above_hull_meV_per_atom": 82, "magnetic_order": "none"}, "notes_on_the_results": {"notes": ["Charges from +1 to −1 were calculated, in a supercell of 72 atoms whose images lie 9.8 Å apart. There, at one mean-value k-point, away from Γ, VASP relaxed ten defect structures with PBEsol, and then, with r²SCAN, the best at each charge that the defect held. A relaxation stops, often at its first step in the second functional, once it is predicted to gain under 4 meV more in the first or 8 meV in the second, and that gain is counted. One that runs out of steps may have up to 50 meV left. The size correction (after Kumagai and Oba) uses a static permittivity of 5.9 to 7.2 by axis. Of three sites it is on the one that is lowest at a charge of +1, by 0.01 and 0.04 eV in PBEsol. Its other charges were started only there, and on another site its levels may differ.", "Aligned by the mean electrostatic potential, HSE06's valence-band top lies 0.88 eV below r²SCAN's, and its conduction-band bottom 0.25 eV above r²SCAN's, whose gap is 3.20 eV with the supercell's settings. Unless it is said below, a deep level stays put while those edges move, so its depth changes by that edge's shift.", "The level (+1/0) is shallow: no deeper state of its electron was found by a search that began in PBEsol, and a hydrogen-like model with a calculated band mass of 0.33 free-electron masses binds it by roughly 0.11 eV.", "At a charge of +1, it has 4 O at 1.80 Å, where Mg had 4 O at 1.97 Å.", "These energies put the crystal 82 meV per atom above its competing phases of other formulas, so it is taken as level with them, which narrows the chemical potentials' range or fixes them.", "O₂ is taken as no richer than at 1000 K and 1 bar, and all else is at 0 K. With the Fermi level less than 3.07 eV above the valence-band top its energy is below zero, so it would form until it had pushed the Fermi level back. No growth is in equilibrium with so unstable a crystal. Its own atoms' chemical potentials are on average 0.08 eV higher than those that are used, and one element's may be several times that, which would shift the formation energies, but not the levels.", "The remaining notes are on the crystal's structure and ground state.", "Another structure of this formula, one from the Materials Project in space group Pm-3m, lies 60 meV per atom below the crystal."]}, "run_times": {"this_property": ["Our DFT code, r²SCAN single point (8 atoms, 96 k-points): 5 s on 4 vCPUs (AMD EPYC).", "Our DFT code, HSE06 single point (8 atoms, 48 k-points): 14 s on 16 vCPUs (AMD EPYC).", "Our DFT code, r²SCAN single point with band energies (8 atoms, 225 k-points, bands at 4 k-points): 7 s on 4 vCPUs (AMD EPYC).", "Our DFT code, r²SCAN DFPT Γ-point phonons, permittivity and Born charges with their ground state (8 atoms, 96 k-points, further k-points of its own for the field's response): 18 s on 16 vCPUs (Intel Xeon).", "pydefect, finite-size charge corrections, 9 runs: 2 to 3 s each on 4 vCPUs, summing to 20 s.", "Its runs, timed or not, include those on the perfect crystal, and any on an element, but not those behind its hull of competing phases."]}}